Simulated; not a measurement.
{"formula": "LiSrWF8", "space_group": "I-4", "property": "magnetic ground state among collinear orders", "method": {"name": "r²SCAN+U (U = 3 eV on W)", "program": "dft", "known_error": "On oxides and halides with a U in our tests, it told rightly whether a magnet has a net moment or is an antiferromagnet in 158 of 184, missed measured ordered moments by 0.3 μB on average, and gave an order to 10 of 11 that really have none. Its competing phases and elements may have used any of our builds. Put on one zero, their energies agreed within 0.13 meV per atom in nine of ten, but about one magnetic run in fifty ended in another state."}, "notes": ["The moments are spins alone, and a site's is that within a sphere whose radius is about 0.4 of its atom's shortest bond. That holds only a third to three quarters of a 4d or 5d ion's spin.", "The values with spin–orbit coupling rest on a further run, with no atom moved and the spins started along c. All the others leave it out.", "The gap in r²SCAN+U may be too narrow, but a U on Mo or W can also open a gap in a crystal that is really a metal.", "The magnetic orders were compared without spin–orbit coupling, which is strong on W, and can change which is lowest.", "A U can give moments to a compound with one d electron that really has none, as it does the metal SrVO₃, and VO₂, whose ions really pair."], "caution": "Some of these results are doubtful; see the notes after them.", "structure": {"cell": {"a": 5.095, "c": 11.152}, "sites": [["Li", "2a", 0, 0, 0], ["Sr", "2c", 0, 0.5, 0.25], ["W", "2b", 0, 0, 0.5], ["F", "8g", 0.1332, 0.1951, 0.6401], ["F", "8g", 0.1888, 0.7122, 0.0631]], "relaxed_in": "r²SCAN+U (U = 3 eV on W)", "starting_structure": "a calculated one, made by putting other elements into a structure from the Materials Project or the Crystallography Open Database and relaxing it with the learned potential PET-OMat"}, "values": {"magnetic_order": "ferromagnetic", "kind_of_order_is_decided_in_this_method": false, "net_moment_μB_per_formula_unit": 1.0, "magnetisation_T": 0.081, "site_moments_μB": {"W": 0.5}, "with_spin_orbit": {"sizes_of_spin_moments_μB": {"W": 0.5}, "net_spin_moment_μB_per_formula_unit": 0.99}, "without_it_on_the_same_k_points": {"sizes_of_spin_moments_μB": {"W": 0.5}, "net_spin_moment_μB_per_formula_unit": 1.0}, "list_of_orders": [{"order": "parallel spins", "energy_meV_per_magnetic_atom": 0}, {"order": "spins opposed in none of the W–W pairs at 5.09 Å and all at 6.64 Å", "energy_meV_per_magnetic_atom": 0.0}, {"order": "spins opposed in half of the W–W pairs at 5.09 Å and half at 6.64 Å", "energy_meV_per_magnetic_atom": 0.0}, {"order": "spins opposed in all of the W–W pairs at 5.09 Å and half at 6.64 Å", "energy_meV_per_magnetic_atom": 0.1}]}, "ground_state": {"method": "r²SCAN+U", "program": "dft", "energy_above_hull_meV_per_atom": 11}, "notes_on_the_results": {"notes": ["By their coarse meshes of k-points, the list's energies can be several meV off.", "The lowest orders that were compared lie within 1 meV per magnetic atom of each other, so in this method the crystal would order only below about 10 K, if at all, unless other pairs of spins couple more strongly.", "The magnetic order is undecided, since the lowest states are too close to rank with confidence. One of them has opposed spins and no net moment, and the values are for another.", "This is the lowest state found from five collinear starts. The list's distances and energies, per W, are from rougher runs with fewer k-points, on the structure relaxed from parallel spins. With the full k-points, and relaxed only where that promised a gain, the best other state lies within 0.1 meV per W of it. In the rougher runs, an opposed order at +0.1 meV per W has a gap in r²SCAN+U that is 0.13 eV wider than parallel spins'. The list leaves out the state without moments, which lies at +990.", "The electrons with a U may settle in several states, and this is the lowest that a search found in this cell."]}}